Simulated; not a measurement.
{"formula": "Rb2ZrF6", "space_group": "P-3m1", "property": "the electronic and static permittivities, Born charges and optical vibrations at Γ", "method": {"name": "a repeat of the dielectric response, starting from the crystal as relaxed in r²SCAN", "program": "VASP 6.6.1", "run_in": "r²SCAN", "the_first_calculation_was_run_in": "r²SCAN", "as_run": ["VASP calculated the response to a field from finite fields, and the vibrations at Γ from displacements in r²SCAN, for the crystal as our DFT code relaxed it."], "by_quantity": ["birefringence: r²SCAN, of the electrons alone, at long wavelengths; in size", "refractive index: r²SCAN, of the electrons alone, at long wavelengths"], "the_first_calculation_in_general": "Perturbation theory gives the electronic permittivity and, except in most magnets, the Born charges. Where it can't take the ground state's functional, another stands in. Harmonic vibrations give the ions' part. Against measurements, r²SCAN's electronic permittivity was typically 5% off (HSE06's 2%), at worst 31% high or 66% low, and the top frequency 3%. Across 120 crystals, r²SCAN's static permittivity was typically 4% off below 20, and 21% above. Our DFT code gives the electrons' response and force constants. A repeat uses VASP. Our own scripts take slopes where runs give only forces or Berry phases, impose symmetry and sum rules, find the modes, and apply Gonze and Lee's formulas.", "caveats": ["VASP's response to a field is on a fixed k-mesh, and unlike our DFT code's has no test of its own error."]}, "notes": ["VASP calculated the response to a field from finite fields, and the vibrations at Γ from displacements in r²SCAN, for the crystal as our DFT code relaxed it.", "VASP's response to a field is on a fixed k-mesh, and unlike our DFT code's has no test of its own error. We set its finite fields up to 2.5 times as strong as those from which VASP warns of tunnelling."], "structure": {"cell": {"a": 6.127, "c": 4.768}, "sites": [["Rb", "2d", "1/3", "2/3", 0.302], ["Zr", "1a", 0, 0, 0], ["F", "6i", 0.1592, 0.8408, 0.7694]], "relaxed_in": "r²SCAN", "starting_structure": "a measured one from the Crystallography Open Database"}, "values": {"electronic_permittivity": 2.15, "static_permittivity": 7.8, "refractive_index": 1.467, "birefringence": 0.018, "lowest_optical_vibration_at_Γ_in_cm⁻¹": 44, "highest_vibration_at_Γ_without_the_longitudinal_shift_in_cm⁻¹": 577, "highest_vibration_at_Γ_with_the_longitudinal_shift_in_cm⁻¹": 583}, "notes_on_the_results": {"notes": ["Electronic permittivity ε∞, with the ions held: 2.17 in the plane of a and b and 2.12 along c, with a mean of 2.15. Well below the gap and above the vibrations, the mean gives a refractive index of 1.467, and the birefringence is 0.018, with the lower index for a field along c.", "Born charges in e, as means over directions: Rb +1.27, Zr +4.33, F −1.15 (principal values −1.85, −0.81 and −0.77).", "Static permittivity, with the ions free and the cell held: 7.78 in the plane of a and b and 7.77 along c, with a mean of 7.77. Of the 5.62 that the ions add to the mean, 2.87 comes from the vibration at 90 cm⁻¹ (kinetic energy 53% Rb, 35% F and 12% Zr), 1.15 from that at 86 cm⁻¹ (54% Rb, 28% F and 17% Zr) and 0.52 from that at 162 cm⁻¹ (65% F and 35% Zr). The polar vibrations' mean frequency, weighted by what each adds and taken over inverse squares, is 102 cm⁻¹.", "Optical vibrations at Γ, without the longitudinal shift, in cm⁻¹: 44, 73, 76 (×2), 86*, 86 (×2), 90* (×2), 143* (×2), 150, 162*, 216* (×2), 230 (×2), 248, 463 (×2), 490*, 500* (×2), 577. Those marked * are infrared-active. The lowest one's kinetic energy is 100% F, and the highest one's 100% F. With the field that a long polar wave brings, the highest frequency in any direction is 583 cm⁻¹, and that vibration's kinetic energy is 68% F and 32% Zr."]}, "run_times": {"this_calculation": ["VASP, r²SCAN finite-field permittivity and Born charges with their ground state (9 atoms, 36 k-points): 13 min on 16 vCPUs (AMD EPYC).", "VASP, r²SCAN forces in one displaced cell for Γ phonons, 7 runs (9 atoms, 80 k-points): 53 s to 2.0 min each on 16 vCPUs, summing to 10 min.", "Together these used 6.3 vCPU-hours."]}}